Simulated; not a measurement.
{"material": "AlN with Lu on 8.33% of the cation sites, as a (0001) film at -2% biaxial strain", "series": ["AlN with 4 X on cation sites, in a cell of 48 formula units, as a film at -2% strain: the element X changes", "AlN with 4 Lu on cation sites, in a cell of 48 formula units, as a film: the strain changes", "AlN with n Lu on cation sites, in a cell of 48 formula units, as a film at -2% strain: the number n changes"], "method": "Plane-wave PAW DFT in our DFT code, with static nuclei, in a neutral periodic cell of 48 formula units, Al44Lu4N48. Structures were searched with the learned potential PET-MAD, which also proposed the steps, and relaxed on r²SCAN+rVV10's forces at the k-point (¼, ¼, ¼). Values in r²SCAN, PBEsol and LDA are each relaxed again in that functional, on its own lattice, and HSE06's are single points on the r²SCAN+rVV10 structures. Energies, gaps and charges are taken on four k-points that include Γ, after a search for lower electronic states, which also tries spin in the main method, and in the others if the gap is narrow. A gap is between the last filled and the first empty level there, a defect's included. The smooth cutoff is centred at 570 eV, or 510 eV in HSE06. The film is a bulk cell with no surfaces, whose plane is held at this strain from the same composition's stress-free wurtzite phase (positive is tensile). Its height is free. The cations are in one fixed quasi-random arrangement. Coordinations are Hoppe's effective ones, with their weighted bond lengths. The dopants' and vacancies' sites aren't searched again in the reversed state, so it can differ in energy. Uniform reversal is a climbing elastic band on which the columns of atoms along c are held in step. The atoms are otherwise free. A barrier is its top over the starting state. That top wasn't tested for a second unstable direction, so a lower way may lie beside it. The polarisation is half the charge that a reversal moves along c, by Berry phases. Those phases, and the images' and the reversed state's energies, are at (¼, ¼, ¼). The steepest slope is the field along c at which the band's own path would run downhill throughout. Nothing is relaxed in a field, so it only estimates the intrinsic coercive field. Real films switch by nuclei and moving walls, at lower fields. The free path holds no atoms, and its barrier depends on the cell's size. It was searched with PET-MAD, on which its way between the saddles rests. The other methods have only the saddle that is highest in the main one.", "known_errors": ["The checks against measurements give mean differences, for r²SCAN+rVV10 unless another method is named. Our marks were set beforehand. A value's is in brackets, and changes between compositions or stresses have to be within 50% of their size, with 80% going the right way.", "The polarisation, against the remanent one of AlScN, AlBN, AlYN, AlGdN, GaScN and ZnMgO films: 7% off on 15 values (mark 10%); the changes are 37% off; 6 of 6 go the right way. This met our marks.", "The steepest slope of a uniform reversal's energy against its polarisation, in stress-free cells, against alloy films' coercive fields: 4.0 times as large on 9 values (mark 50%). This missed our marks. In clamped AlScN it's 6 times. Films switch by nuclei and moving walls.", "That slope's relative changes, against those of coercive fields: the changes are 39% off; 12 of 14 go the right way. This met our marks.", "Barriers have no measured values. Other dopants weren't checked, nor the effects of vacancies.", "VASP's r²SCAN+rVV10 differs by 1% on 6 barriers (of 228 meV per formula unit on average).", "In undoped crystals, on 24 barriers (of 409 meV per formula unit on average), the differences from the RPA are 3% for r²SCAN+rVV10, 4% for r²SCAN, 8% for PBEsol, 4% for LDA and 2% for HSE06.", "The free path is searched twice, the second time harder, and the lower sound one is kept. ", "Our DFT code warns that the Berry phases' mesh is coarse, but 2×2×4 k-points changed 7 polarisations by 0.2% at most.", "Another quasi-random arrangement of the dopants changed 12 uniform barriers by 4% on average, and 19 meV per formula unit at most."], "starting_state": {"r²SCAN+rVV10": {"a_A": 3.093, "c_A": 5.078, "c_over_a": 1.642, "mean_u": 0.3777, "least_and_most_buckling_of_a_column_A": [0.49, 0.68], "volume_per_cation_site_A3": 21.04, "by_element": {"Al": {"coordination": 4.0, "bond_A": 1.879, "bader_charge_e": 2.5}, "Lu": {"coordination": 4.0, "bond_A": 2.115, "bader_charge_e": 1.92}, "N": {"coordination": 3.9, "bond_A": 1.887, "bader_charge_e": -2.45}}, "mean_stress_in_the_plane_GPa": -9.2}, "gap_eV": {"r²SCAN+rVV10": 4.58, "HSE06": 5.36}}, "uniform_reversal": {"by the layered hexagonal structure": {"motion": "Each buckled layer flattens, and buckles the other way.", "barrier_meV_per_formula_unit": {"r²SCAN+rVV10": 568.0, "r²SCAN": 569.1, "PBEsol": 525.4, "LDA": 540.4, "HSE06": 566.1}, "polarisation_uC_per_cm2": {"r²SCAN+rVV10": 138.4, "r²SCAN": 138.0, "PBEsol": 137.6, "LDA": 139.9}, "steepest_slope_as_a_field_there_and_back_MV_per_cm": {"r²SCAN+rVV10": [44.6, 44.7], "r²SCAN": [44.7, 44.7], "PBEsol": [41.3, 41.3], "LDA": [43.0, 43.1]}, "reversed_state's_energy_meV_per_formula_unit": {"r²SCAN+rVV10": 0.3, "r²SCAN": 0.3, "PBEsol": 0.2, "LDA": 0.2}, "r²SCAN+rVV10": {"anions'_mean_travel_against_the_cations_A": 1.242, "effective_charge_of_an_anion_over_that_travel_e": -2.93, "images": {"charge_switched_uC_per_cm2": [0.0, 6.6, 18.9, 39.6, 68.5, 102.3, 138.4, 174.6, 208.4, 237.4, 258.0, 270.2, 276.8], "energy_meV_per_formula_unit": [0.0, 20.5, 84.1, 199.9, 363.1, 509.7, 568.1, 509.7, 362.6, 199.2, 83.8, 20.6, 0.3], "largest_force_left_eV_per_A": 0.03}}, "top": {"r²SCAN+rVV10": {"a_A": 3.093, "c_A": 4.604, "c_over_a": 1.488, "mean_u": 0.5, "least_and_most_buckling_of_a_column_A": [-0.01, 0.0], "volume_per_cation_site_A3": 19.08, "by_element": {"Al": {"coordination": 3.2, "bond_A": 1.779, "bader_charge_e": 2.52}, "Lu": {"coordination": 4.2, "bond_A": 2.067, "bader_charge_e": 1.89}, "N": {"coordination": 3.1, "bond_A": 1.785, "bader_charge_e": -2.47}}, "mean_stress_in_the_plane_GPa": -47.2}, "gap_eV": {"r²SCAN+rVV10": 3.36, "HSE06": 4.09}}}}, "lowest_free_path_found": {"search": "PET-MAD relaxed 10 paths, towards 1 reversed state. The one that was kept, by its r²SCAN+rVV10 top, began as the route by the layered hexagonal structure, taken by single columns. It has 21 high summits in PET-MAD, of which r²SCAN+rVV10 refined 1.", "barrier_meV_per_formula_unit": {"r²SCAN+rVV10": 83.3, "r²SCAN": 78.3, "PBEsol": 82.5, "LDA": 86.6, "HSE06": 77.6}, "r²SCAN+rVV10": {"barrier_eV_per_cell": 4.0, "barrier_over_the_lowest_uniform_one": 0.15, "columns_at_the_top": {"under a fifth of the way": 7, "on their way": 1, "over four fifths of the way": 16}}, "top": {"r²SCAN+rVV10": {"a_A": 3.093, "c_A": 5.201, "c_over_a": 1.681, "mean_u": 0.5471, "least_and_most_buckling_of_a_column_A": [-0.72, 0.71], "volume_per_cation_site_A3": 21.55, "by_element": {"Al": {"coordination": 3.9, "bond_A": 1.872, "bader_charge_e": 2.5}, "Lu": {"coordination": 4.0, "bond_A": 2.121, "bader_charge_e": 1.93}, "N": {"coordination": 3.8, "bond_A": 1.88, "bader_charge_e": -2.45}}, "mean_stress_in_the_plane_GPa": -9.2}, "gap_eV": {"r²SCAN+rVV10": 4.13, "HSE06": 4.85}}}, "changes": {"from": "AlN with Lu on 8.33% of the cation sites, as a (0001) film at 0% biaxial strain", "the barrier to uniform reversal by the layered hexagonal structure, in meV per formula unit": {"r²SCAN+rVV10": 166.0, "r²SCAN": 161.9, "PBEsol": 163.4, "LDA": 171.5, "HSE06": 163.0, "methods_agree_on_the_sign": "yes"}, "the barrier on the lowest free path found, in meV per formula unit": {"r²SCAN+rVV10": 4.9, "r²SCAN": 3.3, "PBEsol": 5.9, "LDA": 6.7, "HSE06": 3.3, "methods_agree_on_the_sign": "yes"}, "the polarisation that reverses by the layered hexagonal structure, in μC/cm²": {"r²SCAN+rVV10": 10.2, "r²SCAN": 10.0, "PBEsol": 10.5, "LDA": 10.8, "methods_agree_on_the_sign": "yes"}}, "r²SCAN+rVV10_structure_at_the_top_by_the_layered_hexagonal_structure": {"cell_A": [[9.28, 0.0, 0.0], [0.0, 10.715, 0.0], [0.0, 0.0, 9.208]], "fractional_positions": {"Al": "0.0001 0.0018 0.9724; 0.1661 0.2515 0.9716; 0.0028 0.1680 0.2125; 0.1636 0.4184 0.2113; 0.9921 0.0032 0.4662; 0.1604 0.2505 0.4660; 0.0001 0.1684 0.7260; 0.1618 0.4155 0.7241; 0.9992 0.4994 0.9653; 0.1636 0.7502 0.9675; 0.0030 0.6649 0.2132; 0.1626 0.9139 0.2126; 0.9914 0.4997 0.4737; 0.1572 0.7496 0.4714; 0.9994 0.6645 0.7267; 0.1600 0.9164 0.7253; 0.3308 0.9988 0.9699; 0.5005 0.2454 0.9762; 0.3294 0.1678 0.2094; 0.4987 0.4100 0.2162; 0.5066 0.2451 0.4619; 0.3282 0.1618 0.7297; 0.3325 0.5010 0.9677; 0.5000 0.7524 0.9619; 0.3293 0.6695 0.2052; 0.4988 0.9230 0.2114; 0.5057 0.7523 0.4794; 0.3295 0.6747 0.7316; 0.5021 0.9190 0.7286; 0.6688 0.9991 0.9672; 0.8340 0.2485 0.9739; 0.6688 0.1649 0.2122; 0.8377 0.4109 0.2120; 0.6751 0.0012 0.4728; 0.8342 0.2491 0.4643; 0.6727 0.1602 0.7262; 0.8382 0.4133 0.7272; 0.6692 0.4988 0.9695; 0.8356 0.7517 0.9648; 0.8367 0.9223 0.2153; 0.6757 0.4988 0.4706; 0.8371 0.7524 0.4774; 0.6708 0.6717 0.7238; 0.8380 0.9180 0.7248", "Lu": "0.3310 0.9979 0.4691; 0.5028 0.4108 0.7202; 0.3305 0.5052 0.4655; 0.6672 0.6680 0.2205", "N": "0.0016 0.0045 0.2116; 0.1658 0.2527 0.2106; 0.9989 0.1659 0.4709; 0.1448 0.4107 0.4632; 0.0000 0.0039 0.7270; 0.1669 0.2507 0.7270; 0.0004 0.1681 0.9677; 0.1669 0.4179 0.9732; 0.9975 0.5008 0.2119; 0.1647 0.7480 0.2095; 0.9976 0.6622 0.4760; 0.1409 0.9090 0.4645; 0.9995 0.4987 0.7270; 0.1613 0.7526 0.7294; 0.9982 0.6653 0.9639; 0.1650 0.9165 0.9738; 0.3292 0.0015 0.2160; 0.4990 0.2443 0.2110; 0.3319 0.1870 0.4669; 0.5199 0.4082 0.4665; 0.3285 0.9952 0.7233; 0.5012 0.2233 0.7260; 0.3309 0.1653 0.9720; 0.4987 0.4145 0.9689; 0.3346 0.5013 0.2146; 0.4814 0.7623 0.2110; 0.3322 0.6935 0.4733; 0.5227 0.9120 0.4771; 0.3158 0.5106 0.7204; 0.5015 0.7508 0.7301; 0.3327 0.6678 0.9647; 0.4993 0.9197 0.9629; 0.6676 0.9989 0.2115; 0.8361 0.2461 0.2185; 0.6710 0.1639 0.4631; 0.8338 0.4129 0.4696; 0.6717 0.9965 0.7286; 0.8326 0.2487 0.7198; 0.6692 0.1656 0.9753; 0.8351 0.4135 0.9695; 0.6679 0.4800 0.2096; 0.8541 0.7614 0.2234; 0.6694 0.6649 0.4746; 0.8341 0.9169 0.4721; 0.6869 0.5097 0.7296; 0.8368 0.7532 0.7186; 0.6682 0.6682 0.9690; 0.8353 0.9168 0.9682"}}, "run_times": ["one route's r²SCAN+rVV10 relaxations and elastic bands in our DFT code, with starts and steps from PET-MAD (96 atoms): 1,057 s on 8 vCPUs (Intel Xeon).", "a search for paths with PET-MAD, and its r²SCAN+rVV10 saddles in our DFT code, 2 runs (96 atoms): 3,418 to 4,452 s each on 16 vCPUs (AMD EPYC, Intel Xeon).", "r²SCAN+rVV10 single points in our DFT code, with a search for lower electronic states and Bader charges (96 atoms): 631 s on 8 vCPUs (Intel Xeon).", "the phases, bands and saddle relaxed again in r²SCAN, in our DFT code, with steps from PET-MAD (96 atoms): 1,020 s on 8 vCPUs (Intel Xeon).", "r²SCAN single points in our DFT code, with a search for lower electronic states (96 atoms): 146 s on 8 vCPUs (Intel Xeon).", "the phases, bands and saddle relaxed again in PBEsol, in our DFT code, with steps from PET-MAD (96 atoms): 542 s on 8 vCPUs (AMD EPYC).", "PBEsol single points in our DFT code, with a search for lower electronic states (96 atoms): 33 s on 8 vCPUs (AMD EPYC).", "the phases, bands and saddle relaxed again in LDA, in our DFT code, with steps from PET-MAD (96 atoms): 501 s on 8 vCPUs (Intel Xeon).", "LDA single points in our DFT code, with a search for lower electronic states (96 atoms): 90 s on 8 vCPUs (AMD EPYC).", "HSE06 single points in our DFT code, with a search for lower electronic states (96 atoms): 25 s on one H100.", "r²SCAN+rVV10 single points in our DFT code, with a search for lower electronic states and Berry phases (96 atoms): 146 s on 8 vCPUs (AMD EPYC).", "r²SCAN single points in our DFT code, with a search for lower electronic states and Berry phases (96 atoms): 276 s on 8 vCPUs (Intel Xeon).", "PBEsol single points in our DFT code, with a search for lower electronic states and Berry phases (96 atoms): 70 s on 8 vCPUs (AMD EPYC).", "LDA single points in our DFT code, with a search for lower electronic states and Berry phases (96 atoms): 89 s on 8 vCPUs (AMD EPYC)."]}